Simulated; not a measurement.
{"formula": "Sc4SeS3", "space_group": "P6_3/mmc", "property": "band gap", "method": {"name": "HSE06, without phonons or spin–orbit coupling", "program": "dft", "known_error": "In our tests HSE06 closed several narrow gaps, of up to 0.3 eV, and an optical one of 0.75 eV. A zero can also be false where the real crystal has a lower symmetry."}, "notes": ["The calculation keeps the crystal's symmetry, so it could miss a gap that needs orbitals or charges to order, or atoms to pair."], "caution": "The crystal's structure or ground state is in some doubt; see the notes after the results.", "structure": {"cell": {"a": 3.701, "c": 24.694}, "sites": [["Sc", "4e", 0, 0, 0.1785], ["Sc", "4f", "1/3", "2/3", 0.0642], ["Se", "2c", "1/3", "2/3", 0.25], ["S", "2a", 0, 0, 0], ["S", "4f", "1/3", "2/3", 0.6216]], "relaxed_in": "r²SCAN", "starting_structure": "a guess, made by putting other elements into another crystal's structure, and relaxing or resizing it with learned potentials"}, "values": {"band_gap_eV": 0.0}, "ground_state": {"method": "r²SCAN", "program": "dft", "energy_above_hull_meV_per_atom": 12, "band_gap_eV": 0.0, "magnetic_order": "none"}, "notes_on_the_results": {"notes": ["The remaining notes are on the crystal's structure and ground state.", "Learned potentials relaxed some other structures of this formula and put them higher, and DFT didn't calculate them, so one may still be lower."]}, "run_times": {"this_property": ["HSE06 single point with band energies (16 atoms, 128 k-points, bands at 8 k-points): 6.2 min on 16 vCPUs (AMD EPYC)."]}}